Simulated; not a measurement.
{"formula": "Sr2SmSbO6", "space_group": "P2_1/c", "property": "point defect", "of": {"defect": "Li on Sr's site"}, "method": {"name": "r²SCAN supercell at one k-point, searched from several starting structures in PBEsol, corrected for its size, and set against HSE06's band edges", "program": "VASP 6.6.1, with our DFT code for the band edges and the permittivity, and pydefect 0.10.1 for the correction", "known_error": "Twenty-four acceptors' levels were 0.26 eV from measured ones on average, and mostly too deep, and localised holes were up to 0.8 eV too deep; formation energies were 0.5 eV off for Schottky and Frenkel pairs, nearly all in halides, and a like calculation of neutral oxygen vacancies was 0.8 eV off."}, "notes": ["Charges from +1 to −1 were calculated, in a supercell of 80 atoms whose images lie 11.7 Å apart. There, at one mean-value k-point, away from Γ, VASP relaxed nine defect structures with PBEsol, and then, with r²SCAN, the best at each charge that the defect held. A relaxation stops, often at its first step in the second functional, once it is predicted to gain under 4 meV more in the first or 8 meV in the second, and that gain is counted. One that runs out of steps may have up to 50 meV left. The size correction (after Kumagai and Oba) uses a static permittivity of 15.8 to 18.6 by axis.", "This Li has no valence electron left to give once the defect's charge is −1, so at +1 the further holes are on the host's atoms. Only the nearest neighbours are listed, so longer bonds may be left out. HSE06 often makes so wide a gap too narrow, by a few tenths of an eV or, in the widest, by over 2 eV, so levels may lie further from one edge or both than is given, and one just inside the true gap may be missed. The edges' error also passes into the formation energies of charged states, and of those with a shallow or localised carrier.", "The remaining notes are on the crystal's structure and ground state.", "Sm is calculated as trivalent, with its 4f electrons held in the core, so their moment and levels are left out. Its PAW file is pslibrary's, regenerated with an added f projector that was set by agreement with VASP.", "Sm's empty 4f level may really lie below the conduction band, and narrow the gap.", "The gap in r²SCAN is usually too narrow, unless a real 4f level lies inside it.", "The ground state's values with spin–orbit coupling are our DFT code's without it, plus the changes that VASP finds in r²SCAN, since our DFT code can't add it with our PAW files that hold 4f electrons in the core."], "caution": "Some of these results are doubtful; see the notes after them.", "values": {"host_band_gap_eV": 5.63, "stable_charges": [1, 0, -1], "transition_levels": [{"charges": "+1/0", "above_valence_band_eV": null, "below_conduction_band_eV": null}, {"charges": "0/-1", "above_valence_band_eV": 1.09, "below_conduction_band_eV": 4.54, "kind": "hole localised at the defect"}], "formation_energy_with_fermi_level_at_valence_band_top_eV": {"+1": 2.16, "0": 2.29, "-1": 3.38}, "formation_energy_with_fermi_level_in_mid_gap_eV": 0.57, "growth_for_these_energies": {"favours_the_defect": "most", "chemical_potentials_from_elements_at_0_K_eV": {"Li": -2.57, "Sr": -5.25}, "in_equilibrium_with": ["O₂ gas at 1000 K and 1 bar", "solid Sm₃SbO₇ from the Materials Project", "solid Li₃SbO₄ from the Materials Project"]}, "unpaired_electrons": {"+1": 0, "0": 1, "-1": 0}, "capture_of_a_carrier": {"charge_before": 0, "captures": "electron", "zero_phonon_line_eV": 4.54, "relaxation_energy_eV": 1.27, "mean_phonon_energy_meV": 54, "huang_rhys_factor": 23.6, "classical_barrier_to_nonradiative_capture_eV": 2.11, "emission_peak_if_radiative_eV": 3.27, "emission_width_at_300_K_eV": 0.7}}, "structure": {"cell": {"a": 5.859, "b": 5.948, "c": 10.159, "beta": 124.89}, "sites": [["Sr", "4e", 0.2602, 0.0388, 0.7503], ["Sm", "2a", 0, 0, 0], ["Sb", "2d", 0.5, 0, 0.5], ["O", "4e", 0.1845, 0.0268, 0.2691], ["O", "4e", 0.2714, 0.6933, 0.0429], ["O", "4e", 0.3582, 0.2276, 0.0473]], "relaxed_in": "r²SCAN", "starting_structure": "a calculated one from the Materials Project"}, "ground_state": {"method": "r²SCAN", "program": "our DFT code", "energy_above_hull_meV_per_atom": 0, "magnetic_order_without_4f_moments": "none"}, "notes_on_the_results": {"notes": ["Aligned by the mean electrostatic potential, HSE06's valence-band top lies 0.80 eV below r²SCAN's, and its conduction-band bottom 0.21 eV above r²SCAN's, whose gap is 4.61 eV with the supercell's settings. These values leave out spin–orbit coupling, which hardly changes the ground state's gap. The 4f electrons of Sm are held in the core, so any band edge, level or trapping that they would bring is left out. Unless it is said below, a deep level stays put while those edges move, so its depth changes by that edge's shift.", "The level (+1/0) isn't settled, since if the localised hole comes out too deep, it comes out too near the valence band. The crossing (+1/−1) doesn't depend on that, and lies 0.61 eV above the valence-band top. At the level (0/−1) the hole is localised on a pair of O that were 2.78 Å apart. Its energy is taken from the orbital that it empties, in the distorted cell with that orbital filled, since r²SCAN would spread it out, and moves with the valence-band top from r²SCAN to HSE06.", "At a charge of −1, it has 4 O at 2.08 to 2.37 Å, where Sr had 8 O at 2.53 to 2.97 Å (of which 5 O are now 3.48 to 3.78 Å away), and lies 1.0 Å off the site. At a charge of +1, it has 4 O at 2.01 to 2.84 Å, where Sr had 8 O at 2.53 to 2.97 Å (of which 4 O are now 3.38 to 3.79 Å away), and lies 0.9 Å off the site, and 2 O atoms have moved 0.8 Å towards the defect's site, and two O have formed a bond of 1.54 Å. At a charge of 0 the defect has the localised hole. It is shared by two O, which close from 2.78 to 2.46 Å and hold 56% and 32% of its orbital.", "At a charge of 0 the defect can capture an electron from the conduction-band bottom, which frees 4.54 eV. The atoms then move, by 2.8 amu^½ Å in mass-weighted distance, and give 1.27 eV to phonons, so the emission peaks at 3.27 eV. Of that relaxation, 0.36 eV is the correction for the cell's size, mostly for the ions' polarisation beyond it. The motion and its forces are only those within the cell. By the forces that set off that motion, the phonons' mean energy is 54 meV, and so the Huang–Rhys factor is 24. That makes the band 0.61 eV wide at half its height in the cold, and 0.70 eV at 300 K. The two states' parabolas cross 2.1 eV up, which is the classical barrier to capture without light. Any error in HSE06's gap passes into these energies. Stiff modes rule the phonons' mean energy, so the Huang–Rhys factor is a lower bound. The electron is taken from its band's edge, though by this method it first traps itself in this crystal, by 0.70 eV, which would lower the zero-phonon line by as much. In our tests in GaN, this method's emission peaks were 0.15 to 0.9 eV too low.", "By this method a hole also traps itself in the perfect crystal, by 0.67 eV, so no more than the rest of its depth binds it to the defect.", "These numbers aren't settled, and are only for information. Counted from the valence-band top, the runs put the level (+1/0) at 0.13 eV.", "O₂ is taken as no richer than at 1000 K and 1 bar, and all else is at 0 K. With the Fermi level less than 2.25 eV below the conduction-band bottom its energy is below zero, so it would form until it had pushed the Fermi level back.", "The remaining notes are on the crystal's structure and ground state.", "Learned potentials relaxed some other structures of this formula and put them higher, and DFT didn't calculate them, so one may still be lower."]}, "run_times": {"this_property": ["Our DFT code, r²SCAN single point (20 atoms, 36 k-points): 9 s on 4 vCPUs (Intel Xeon).", "Our DFT code, HSE06 single point with band energies (20 atoms, 24 k-points, bands at 3 k-points): 2.2 min on 16 vCPUs (Intel Xeon).", "Our DFT code, r²SCAN single point with band energies (20 atoms, 64 k-points, bands at 4 k-points): 31 s on 4 vCPUs (Intel Xeon).", "Our DFT code, r²SCAN DFPT Γ-point phonons, permittivity and Born charges with their ground state (20 atoms, 36 k-points, 144-point k-mesh for the field's response in a reduced basis): 7.5 min on 16 vCPUs (AMD EPYC).", "pydefect, finite-size charge corrections, 17 runs: 2 to 4 s each on 4 vCPUs (AMD EPYC), summing to 39 s.", "Its runs, timed or not, include those on the perfect crystal, and any on an element, but not those behind its hull of competing phases."]}}